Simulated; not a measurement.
{"formula": "Y3Cu2Zn7", "space_group": "R-3m", "property": "orbital make-up of the electronic states", "method": {"name": "r²SCAN, with Löwdin's projections of the states", "program": "our DFT code", "known_error": "In our tests on 61 crystals, our DFT code and VASP agreed within 0.05 eV on a centre and 1 point on a share nine times in ten, but another choice of orbitals often changes a share by 10 to 60% of itself, and typically moves a centre by 0.1 eV, or by 0.3 for an early metal's d and 0.7 for a metal's p."}, "notes": ["Our DFT code projects the states on free atoms' orbitals, made orthogonal by Löwdin's method, and our own script averages over energy, so counts and shares are approximate.", "A shell's centre is the mean energy of the middle 80% of its filled states, over all its element's atoms, and its marks are the means around their 10% and 90% points. Its count includes its share of the bonds, so a formally empty shell has one too.", "In our tests against measurement (in arXiv:1505.05245 and arXiv:2007.11150), r²SCAN put the d states of Zn and Cd 1.6 to 3.2 eV too high.", "Energies are from the Fermi level, and states are counted down to −12 eV, or −17 for Y 4d and Zn 3d. A shell may have gaps between its marks, so its centre is a mean and needn't be a level. Weight in a distant band can pull a mark far out, and the centre too.", "Densities of states are of both spins, and are converged to about 5%, except beside narrow peaks and in dips. Those at the Fermi level are averaged over about 0.1 eV, so beside a steep edge they take in its tail.", "The d shell of Y is wide enough to take in part of the neighbours' states, so its weight in the filled states and at the Fermi level can be too high."], "caution": "Some of these results are doubtful; see the notes after them.", "values": {"filled_shells": {"Y 4d": {"electrons_per_atom": 2.6, "centre_eV": -1.95, "lower_mark_eV": -6.0, "upper_mark_eV": -0.3}, "Cu 3d": {"electrons_per_atom": 9.8, "centre_eV": -3.13, "lower_mark_eV": -3.9, "upper_mark_eV": -2.4}, "Zn 3d": {"electrons_per_atom": 10.0, "centre_eV": -7.39, "lower_mark_eV": -7.9, "upper_mark_eV": -7.0}}, "states_at_the_fermi_level_per_eV_per_atom": 0.54, "mean_states_per_eV_per_atom_in_ranges_from_the_fermi_level": {"−1.5 to 0 eV": 0.5, "−0.3 to 0 eV": 0.48, "0 to 0.3 eV": 0.59, "0 to 1.5 eV": 0.47}, "shares_at_the_fermi_level_percent": {"Y 4d": 55, "Cu 3d": 3, "Zn 3d": 1, "the rest": 41}, "states_at_the_fermi_level_per_eV_per_atom_of_its_element": {"Y 4d": 1.19, "Cu 3d": 0.1, "Zn 3d": 0.013}}, "structure": {"cell": {"a": 5.316, "c": 25.425}, "sites": [["Y", "3a", 0, 0, 0], ["Y", "6c", 0, 0, 0.1408], ["Cu", "6c", 0, 0, 0.3343], ["Zn", "3b", 0, 0, 0.5], ["Zn", "18h", 0.1647, 0.8353, 0.2539]], "relaxed_in": "r²SCAN", "starting_structure": "a calculated one from the Alexandria database"}, "ground_state": {"method": "r²SCAN", "program": "our DFT code", "energy_above_hull_meV_per_atom": 53, "magnetic_order": "none"}, "notes_on_the_results": {"notes": ["Within 1.5 eV of the Fermi level the density of states, per eV and atom and averaged over about 0.1 eV, is highest (0.69) at +0.65 eV. It stays above half of that from −1.48 to +0.93 eV. Within 1.5 eV of the Fermi level it is lowest (0.22) at +1.20 eV.", "The rest of the states lies in shells that aren't named, such as most elements' outer s, or in no orbital, as between the atoms. At the Fermi level it is so large that the named shells are a poor description. Most metals' empty p shells aren't projected on, so their neighbours' counts and shares take in part of that weight."]}, "run_times": {"this_property": ["Our DFT code, r²SCAN single point with density of states (12 atoms, 8×8×8 k-mesh, 15×15×15 k-mesh for the density of states): 25 s on 16 vCPUs (AMD EPYC)."]}}